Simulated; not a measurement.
{"material": "amorphous SiO₂/largely crystalline HfO₂ with an oxide layer of 75% Nb and 25% B", "family": "dipole layers between amorphous silica and largely crystalline hafnia", "design": {"dopant": "Nb", "codopant": "B", "share": 25}, "added_cations_1e14_per_cm2": {"B": 1.81, "Nb": 5.44}, "method": "Learned potentials made this structure. NEP89 quenched the two films, and PET-MAD relaxed them, and then, with every mass set to 25 u, melted the middle of the stack at 5000 K, held it at 3200 K for 4.5 ps, cooled it to 1400 K in 9 ps and then to 100 K, and relaxed it. r²SCAN at 500 eV (PAW, Γ point, dipole correction) then relaxed it for up to 12 steps, towards 0.12 eV/Å. Atoms tagged 0 stayed where the potentials put them, and those tagged 2 moved as one body. The undoped stacks' and crystalline oxides' values were calculated beforehand in the DFT code, with the same PAW files. A threshold shift is the vacuum step of a blank, which is the same stack with a layer of HfO₂, less this stack's.", "check_against_measurements": "This method missed its check: for six elements, differences between mean shifts were 0.32 V off, where 0.25 was allowed and predicting no change gives 0.44. That supports a large change's direction, and not its size. The other quantities are unchecked. No measured shift was compared for B. No measured shift was compared for Nb.", "limits": "There is no silicon channel, gate metal or fixed charge, and the layer was put at the interface by hand. The potentials have no explicit long-range electrostatics. PET-MAD's energies favour large dipoles more than r²SCAN's do, so it probably exaggerates differences between layers. The slab's free faces can set its gap. The melt's height is fixed by an assumed volume for each oxide, which the added thickness mostly repeats.", "note": "This is one small glass. Its step scatters from glass to glass by 0.6 to 1.2 V, depending on the layer, so only the mean of many is a prediction. A state's shares are as the DFT code divides it among the atoms, and another division would give other shares.", "zero_of_the_shifts": "The blank only adds HfO₂ to HfO₂, which should shift nothing, yet its vacuum step lies 0.26 ± 0.05 V from that of the stack with no layer, for an unknown cause. So the zero of these shifts is unsure by about that much, and those from the blank were mostly more negative than the measured ones. This layer's mean shift is negative from the blank and positive from the stack with no layer, so the calculation doesn't show which way it moves a threshold.", "threshold_shift_of_all_cells_V": {"mean": -0.247, "standard_error": 0.063, "cells": 122, "mean_from_the_stack_with_no_layer": 0.011}, "r2SCAN": {"vacuum_step_hafnia_less_silica_eV": -1.581, "slab_gap_eV": 3.474, "highest_filled_state_shares": {"O": 0.96, "Si": 0.02, "Hf": 0.01, "Nb": 0.01, "B": 0.0}, "lowest_empty_state_shares": {"O": 0.31, "Si": 0.01, "Hf": 0.02, "Nb": 0.66, "B": 0.01}, "threshold_shift_V": 0.022, "largest_force_left_eV_per_angstrom": 0.09, "dopants": {"B": {"effective_coordination_number": 2.98, "oxygen_bond_angstrom": 1.377, "share_of_its_oxygens_on_Si": 0.5, "share_of_its_oxygens_on_Hf": 0.17}, "Nb": {"effective_coordination_number": 4.76, "oxygen_bond_angstrom": 1.921, "share_of_its_oxygens_on_Si": 0.46, "share_of_its_oxygens_on_Hf": 0.21}}, "Si_O_Si_bridges": 40, "oxygens_on_one_Si": 16, "O_O_bonds": 0}, "structure_from_the_learned_potentials": {"cell_angstrom": [10.5, 10.5, 30.0], "elements": "O O Si O O O O Si Si O O Si O O O Si O O Si Si Si O O Si O O O Si O O Si Si O O O O O Si Si O O O Si Si O O Si O O Si O O O O O O O O O Si O Si Si O O O O Si Si O O Si O Hf O Hf O Hf Hf O O Hf Hf O O O O Hf O O O O O O O Hf O Hf O Hf O Hf O O Hf O O Hf O O O Hf O Hf O O O O O Hf O O O Hf O O O O Hf Hf O Hf Hf Hf O O O Hf O O O O O Hf O Nb Nb O Nb O B O O O O O O O B O O Nb O O Nb O O Nb O O", "tags": "01110100010100111001001000001100110001001010111011101010000110101111011111221112112122221122211211111212211122222222111112111212122112122221122211111111111111111111111111", "positions_angstrom": [[2.293, 9.936, 7.44], [7.639, 0.87, 10.564], [3.49, 6.737, 11.478], [2.59, 5.444, 11.05], [10.026, 10.475, 7.646], [8.292, 6.347, 15.562], [7.614, 9.796, 6.337], [3.198, 8.731, 6.846], [0.568, 2.601, 8.914], [4.99, 3.004, 15.089], [9.346, 1.275, 5.549], [4.228, 0.533, 12.241], [1.461, 1.271, 8.921], [9.196, 4.045, 5.68], [8.331, 3.197, 11.957], [5.669, 5.44, 9.954], [5.584, 6.172, 15.462], [6.15, 9.936, 8.492], [1.002, 10.329, 8.34], [7.232, 4.404, 12.219], [3.392, 6.002, 7.722], [3.493, 7.612, 7.999], [7.409, 5.643, 13.286], [0.441, 7.893, 6.046], [5.853, 1.203, 6.531], [0.282, 7.858, 7.687], [1.754, 5.787, 7.789], [6.083, 5.442, 6.988], [6.741, 8.109, 14.192], [4.969, 0.385, 10.775], [0.398, 6.431, 8.498], [9.341, 2.633, 6.469], [5.973, 3.651, 12.838], [4.708, 4.08, 10.602], [2.081, 8.043, 5.774], [0.166, 2.857, 7.372], [4.703, 9.292, 6.364], [3.131, 4.271, 10.087], [6.062, 10.117, 6.876], [10.09, 9.16, 5.465], [3.994, 2.062, 12.722], [6.029, 2.026, 8.992], [4.589, 3.314, 13.553], [9.2, 10.286, 6.24], [0.881, 9.437, 9.66], [1.728, 3.565, 9.632], [1.073, 8.239, 10.692], [9.614, 5.577, 7.902], [1.407, 7.162, 18.519], [6.475, 2.634, 15.656], [9.742, 2.503, 9.846], [6.267, 6.156, 8.431], [5.239, 10.268, 13.263], [4.55, 5.86, 6.521], [2.658, 10.494, 12.301], [10.116, 6.56, 5.534], [7.469, 5.895, 6.215], [5.995, 3.833, 6.992], [8.076, 2.392, 7.449], [6.216, 0.6, 9.738], [2.651, 8.001, 10.952], [9.087, 5.544, 6.326], [8.847, 1.901, 11.081], [3.85, 4.76, 8.692], [0.422, 8.806, 12.051], [2.452, 6.083, 15.053], [4.9, 6.696, 10.674], [9.904, 9.948, 15.817], [6.465, 2.39, 7.474], [7.039, 5.076, 10.744], [0.418, 6.856, 10.05], [6.992, 6.554, 14.618], [2.917, 4.481, 20.885], [8.185, 0.636, 20.4], [4.694, 0.409, 22.526], [8.186, 1.671, 24.105], [9.948, 1.804, 20.738], [1.288, 5.969, 20.345], [2.868, 3.148, 19.247], [6.432, 2.822, 24.534], [6.182, 2.348, 17.216], [6.595, 8.491, 18.991], [9.932, 4.257, 23.002], [7.627, 3.775, 15.592], [4.694, 5.659, 22.52], [9.939, 0.38, 24.479], [1.183, 0.414, 22.521], [4.688, 6.918, 24.102], [8.198, 4.574, 18.822], [1.127, 1.708, 13.957], [9.942, 8.072, 24.532], [8.19, 8.387, 22.719], [4.691, 8.386, 22.713], [8.167, 9.82, 18.855], [6.523, 4.498, 20.851], [4.687, 1.671, 24.105], [8.321, 2.054, 18.928], [4.747, 5.625, 20.448], [10.355, 0.997, 16.231], [6.62, 3.219, 18.964], [8.282, 7.305, 18.837], [1.184, 1.672, 24.104], [2.163, 3.834, 16.596], [1.183, 3.138, 22.712], [1.185, 6.922, 24.099], [9.883, 0.969, 11.974], [0.369, 9.731, 14.485], [9.95, 3.217, 19.181], [6.443, 0.381, 24.476], [4.686, 3.133, 22.71], [2.936, 5.629, 24.464], [9.939, 9.509, 23.005], [8.182, 5.664, 22.522], [2.935, 4.252, 23.0], [8.184, 3.138, 22.714], [1.178, 5.662, 22.519], [6.444, 9.76, 20.853], [1.384, 4.631, 18.841], [0.188, 5.946, 16.53], [9.906, 8.577, 18.969], [3.19, 6.978, 20.312], [2.936, 8.069, 24.53], [2.956, 1.799, 20.758], [4.642, 0.492, 20.41], [9.976, 4.556, 20.779], [6.437, 5.629, 24.478], [10.1, 7.061, 20.468], [6.436, 8.071, 24.535], [2.822, 8.578, 19.035], [6.442, 9.504, 23.008], [8.194, 0.414, 22.523], [1.14, 0.682, 20.466], [8.255, 5.923, 20.326], [6.435, 4.256, 23.004], [2.689, 1.382, 15.999], [9.934, 2.823, 24.532], [2.936, 0.38, 24.472], [8.188, 6.919, 24.106], [2.935, 2.821, 24.53], [5.424, 10.114, 16.092], [9.849, 9.777, 20.818], [1.188, 8.389, 22.708], [9.933, 5.63, 24.474], [2.939, 9.505, 23.005], [1.162, 2.06, 18.891], [1.99, 5.692, 16.867], [3.855, 0.364, 16.952], [8.382, 9.864, 15.282], [0.808, 0.046, 12.867], [10.015, 3.403, 17.09], [5.114, 6.72, 16.671], [3.601, 6.761, 13.092], [6.252, 6.975, 20.289], [10.124, 8.94, 17.012], [3.951, 1.448, 18.529], [5.899, 7.569, 17.377], [3.854, 6.424, 17.231], [2.874, 9.365, 17.104], [3.199, 5.766, 13.96], [2.958, 9.711, 20.849], [4.691, 4.185, 18.978], [9.306, 4.702, 15.866], [10.43, 3.892, 14.649], [1.178, 9.729, 19.089], [0.938, 2.422, 15.662], [6.94, 1.389, 14.725], [6.241, 1.76, 20.307], [6.57, 9.989, 14.65], [3.457, 4.457, 13.639], [4.729, 9.539, 18.906]]}, "structure_after_r2SCAN": {"cell_angstrom": [10.5, 10.5, 30.0], "elements": "O O Si O O O O Si Si O O Si O O O Si O O Si Si Si O O Si O O O Si O O Si Si O O O O O Si Si O O O Si Si O O Si O O Si O O O O O O O O O Si O Si Si O O O O Si Si O O Si O Hf O Hf O Hf Hf O O Hf Hf O O O O Hf O O O O O O O Hf O Hf O Hf O Hf O O Hf O O Hf O O O Hf O Hf O O O O O Hf O O O Hf O O O O Hf Hf O Hf Hf Hf O O O Hf O O O O O Hf O Nb Nb O Nb O B O O O O O O O B O O Nb O O Nb O O Nb O O", "tags": "01110100010100111001001000001100110001001010111011101010000110101111011111221112112122221122211211111212211122222222111112111212122112122221122211111111111111111111111111", "positions_angstrom": [[2.293, 9.936, 7.44], [7.695, 0.79, 10.518], [3.548, 6.653, 11.471], [2.618, 5.375, 11.076], [10.026, 10.475, 7.646], [8.555, 5.99, 15.416], [7.614, 9.796, 6.337], [3.198, 8.731, 6.846], [0.568, 2.601, 8.914], [5.318, 2.85, 15.074], [9.346, 1.275, 5.549], [4.352, 0.328, 12.272], [1.461, 1.271, 8.921], [9.196, 4.045, 5.68], [8.478, 3.042, 11.934], [5.692, 5.337, 9.928], [5.795, 5.851, 15.372], [6.15, 9.936, 8.492], [1.002, 10.329, 8.34], [7.316, 4.172, 12.104], [3.392, 6.002, 7.722], [3.493, 7.612, 7.999], [7.478, 5.37, 13.188], [0.441, 7.893, 6.046], [5.853, 1.203, 6.531], [0.282, 7.858, 7.687], [1.754, 5.787, 7.789], [6.083, 5.442, 6.988], [6.998, 7.803, 14.126], [5.039, 0.345, 10.785], [0.398, 6.431, 8.498], [9.341, 2.633, 6.469], [6.09, 3.321, 12.659], [4.702, 3.986, 10.569], [2.081, 8.043, 5.774], [0.166, 2.857, 7.372], [4.703, 9.292, 6.364], [3.137, 4.229, 10.076], [6.062, 10.117, 6.876], [10.09, 9.16, 5.465], [4.1, 1.794, 12.91], [6.029, 2.026, 8.992], [4.794, 3.095, 13.557], [9.2, 10.286, 6.24], [0.95, 9.404, 9.651], [1.724, 3.557, 9.624], [1.148, 8.168, 10.645], [9.614, 5.577, 7.902], [1.785, 6.698, 18.442], [6.781, 2.296, 15.537], [9.748, 2.433, 9.811], [6.267, 6.156, 8.431], [5.381, 9.958, 13.193], [4.55, 5.86, 6.521], [2.778, 10.296, 12.258], [10.116, 6.56, 5.534], [7.469, 5.895, 6.215], [5.995, 3.833, 6.992], [8.076, 2.392, 7.449], [6.25, 0.589, 9.727], [2.727, 7.91, 10.901], [9.087, 5.544, 6.326], [8.942, 1.751, 11.051], [3.85, 4.76, 8.692], [0.47, 8.646, 12.008], [2.716, 5.86, 15.061], [4.971, 6.588, 10.693], [10.186, 9.589, 15.753], [6.465, 2.39, 7.474], [7.072, 4.872, 10.646], [0.449, 6.803, 10.045], [7.209, 6.243, 14.544], [3.406, 3.929, 20.76], [8.66, 0.087, 20.256], [5.186, -0.172, 22.379], [8.678, 1.09, 23.958], [10.426, 1.241, 20.583], [1.746, 5.444, 20.252], [3.351, 2.631, 19.133], [6.924, 2.241, 24.387], [6.588, 1.874, 17.079], [7.082, 7.974, 18.893], [10.424, 3.675, 22.856], [7.959, 3.403, 15.519], [5.185, 5.078, 22.374], [10.431, -0.201, 24.332], [1.674, -0.167, 22.375], [5.18, 6.337, 23.955], [8.646, 4.066, 18.661], [1.254, 1.46, 13.916], [10.433, 7.49, 24.385], [8.681, 7.806, 22.572], [5.183, 7.804, 22.567], [8.64, 9.304, 18.713], [6.995, 3.93, 20.703], [5.179, 1.09, 23.958], [8.777, 1.534, 18.803], [5.222, 5.095, 20.309], [10.71, 0.578, 16.252], [7.081, 2.687, 18.836], [8.761, 6.785, 18.723], [1.675, 1.09, 23.957], [2.5, 3.483, 16.388], [1.675, 2.557, 22.566], [1.677, 6.341, 23.952], [9.989, 0.805, 11.894], [0.586, 9.45, 14.378], [10.403, 2.673, 19.046], [6.934, -0.201, 24.33], [5.178, 2.552, 22.563], [3.427, 5.048, 24.318], [10.431, 8.927, 22.859], [8.674, 5.083, 22.375], [3.426, 3.671, 22.853], [8.675, 2.556, 22.568], [1.669, 5.081, 22.372], [6.934, 9.199, 20.718], [1.894, 4.154, 18.717], [0.465, 5.551, 16.617], [10.404, 8.038, 18.813], [3.653, 6.422, 20.163], [3.428, 7.488, 24.384], [3.435, 1.254, 20.627], [5.107, -0.062, 20.269], [10.452, 3.994, 20.638], [6.928, 5.048, 24.331], [10.553, 6.504, 20.366], [6.928, 7.489, 24.389], [3.33, 8.025, 18.863], [6.934, 8.923, 22.861], [8.686, -0.168, 22.377], [1.625, 0.137, 20.318], [8.725, 5.386, 20.189], [6.926, 3.674, 22.858], [2.977, 0.983, 15.903], [10.426, 2.242, 24.385], [3.428, -0.202, 24.326], [8.68, 6.338, 23.959], [3.427, 2.239, 24.383], [5.784, 9.751, 15.97], [10.338, 9.216, 20.667], [1.68, 7.807, 22.561], [10.424, 5.049, 24.328], [3.431, 8.923, 22.858], [1.64, 1.57, 18.754], [2.282, 5.317, 16.816], [4.179, -0.072, 16.781], [8.636, 9.6, 15.258], [0.932, -0.136, 12.794], [10.411, 2.97, 16.98], [5.419, 6.348, 16.626], [3.695, 6.642, 13.078], [6.74, 6.421, 20.168], [10.478, 8.482, 16.854], [4.393, 0.919, 18.395], [6.337, 7.064, 17.307], [4.175, 6.145, 17.267], [3.291, 8.885, 16.947], [3.421, 5.592, 13.923], [3.44, 9.146, 20.699], [5.153, 3.673, 18.83], [9.582, 4.384, 15.824], [10.697, 3.663, 14.607], [1.675, 9.21, 18.932], [1.226, 2.068, 15.663], [7.154, 1.105, 14.502], [6.702, 1.195, 20.148], [6.856, 9.692, 14.476], [3.736, 4.308, 13.585], [5.205, 8.996, 18.784]]}, "run_times": ["melt and quench of 2 cells with the learned potential PET-MAD, 64 runs (170 atoms): 2,084 to 5,626 s each on 4 vCPUs (AMD EPYC, Intel Xeon).", "r²SCAN relaxation, 126 runs (170 atoms): 123 to 1,141 s each on 16 vCPUs (AMD EPYC, Intel Xeon).", "HSE06 single point, 4 runs (170 atoms): 560 to 1,243 s each on 16 vCPUs (Intel Xeon)."]}